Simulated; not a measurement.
{"formula": "ZnMn2O4", "space_group": "I4_1/amd", "property": "the electronic and static permittivities, Born charges and optical vibrations at Γ", "method": {"name": "the dielectric response, starting from the crystal as relaxed in r²SCAN+D3", "program": "our DFT code", "run_in": "r²SCAN+D3, with HSE06's ε∞", "as_run": ["Our DFT code calculated the vibrations at Γ and the Born charges in r²SCAN+D3, from the forces and the Berry phases with atoms moved, for the relaxed crystal, in its magnetic order and averaged over that order's domains. Perturbation theory here doesn't take that functional with spin, so the electronic permittivity is HSE06's, on the same structure. In our tests HSE06's electronic permittivity was 5% below the measured one in MnO, and 7 to 25% below PBEsol+U's in four oxides."], "by_quantity": ["birefringence: HSE06, on the structure from r²SCAN+D3, of the electrons alone, at long wavelengths; in size", "electronic permittivity: HSE06, on the structure from r²SCAN+D3", "refractive index: HSE06, on the structure from r²SCAN+D3, of the electrons alone, at long wavelengths"], "in_general": "Perturbation theory gives the electronic permittivity and, except in most magnets, the Born charges. Where it can't take the ground state's functional, another stands in. Harmonic vibrations give the ions' part. Against measurements, r²SCAN's electronic permittivity was typically 5% off (HSE06's 2%), at worst 31% high or 66% low, and the top frequency 3%. Across 120 crystals, r²SCAN's static permittivity was typically 4% off below 20, and 21% above. Our DFT code gives the electrons' response and force constants. A repeat uses VASP. Our own scripts take slopes where runs give only forces or Berry phases, impose symmetry and sum rules, find the modes, and apply Gonze and Lee's formulas."}, "notes": ["Our DFT code calculated the vibrations at Γ and the Born charges in r²SCAN+D3, from the forces and the Berry phases with atoms moved, for the relaxed crystal, in its magnetic order and averaged over that order's domains. Perturbation theory here doesn't take that functional with spin, so the electronic permittivity is HSE06's, on the same structure. In our tests HSE06's electronic permittivity was 5% below the measured one in MnO, and 7 to 25% below PBEsol+U's in four oxides."], "structure": {"origin_choice": 2, "cell": {"a": 5.688, "c": 9.223}, "sites": [["Zn", "4a", 0, 0.75, 0.125], ["Mn", "8d", 0, 0, 0.5], ["O", "16h", 0, 0.0239, 0.2546]], "relaxed_in": "r²SCAN+D3", "starting_structure": "a measured one from the Crystallography Open Database"}, "values": {"electronic_permittivity": "4.52 (in HSE06, on the structure from r²SCAN+D3)", "static_permittivity": 11.0, "refractive_index": "2.125 (in HSE06, on the structure from r²SCAN+D3)", "birefringence": "0.243 (in HSE06, on the structure from r²SCAN+D3)", "lowest_optical_vibration_at_Γ_in_cm⁻¹": "126 (in r²SCAN+D3)", "highest_vibration_at_Γ_without_the_longitudinal_shift_in_cm⁻¹": "681 (in r²SCAN+D3)", "highest_vibration_at_Γ_with_the_longitudinal_shift_in_cm⁻¹": 741}, "notes_on_the_results": {"notes": ["Electronic permittivity ε∞, with the ions held: 4.85 in the plane of a and b and 3.84 along c, with a mean of 4.52. Well below the gap and above the vibrations, the mean gives a refractive index of 2.125, and the birefringence is 0.243, with the lower index for a field along c.", "Born charges in e, as means over directions: Zn +2.37, Mn +3.06 (principal values +2.23, +2.28 and +4.65), O −2.12 (principal values −2.57, −2.15 and −1.64).", "Static permittivity, with the ions free and the cell held: 11.0 in the plane of a and b and 11.2 along c, with a mean of 11.0. Of the 6.53 that the ions add to the mean, 2.54 comes from the vibration at 503 cm⁻¹ (kinetic energy 67% O and 33% Mn), 2.16 from that at 285 cm⁻¹ (72% O and 24% Mn) and 0.57 from that at 252 cm⁻¹ (43% Mn, 41% O and 16% Zn). The lowest vibration that adds 0.1 or more is at 126 cm⁻¹ (70% Mn, 17% O and 13% Zn), and adds 0.12. The polar vibrations' mean frequency, weighted by what each adds and taken over inverse squares, is 301 cm⁻¹.", "Optical vibrations at Γ, without the longitudinal shift, run from 126 to 681 cm⁻¹, and number 39. The lowest one's kinetic energy is 70% Mn, 17% O and 13% Zn, and the highest one's 100% O. With the field that a long polar wave brings, the highest frequency in any direction is 741 cm⁻¹, and that vibration's kinetic energy is 71% O and 28% Mn.", "For comparison, the crystal was relaxed again and calculated wholly in PBEsol, with a U of 3.9 eV on Mn, without dispersion forces. Its volume there is 1.6% larger. That gives a mean electronic permittivity of 5.69 and a static one of 11.7, with the lowest vibration at 125 cm⁻¹."]}, "run_times": {"this_calculation": ["Our DFT code, r²SCAN+D3 finite-difference Γ-point phonons with their ground state (14 atoms, 144 k-points, spin-polarised): 5.0 min on 16 vCPUs (AMD EPYC).", "Our DFT code, r²SCAN+D3 single point with Berry-phase polarisation, 12 runs (14 atoms, 7×7×7 k-mesh, spin-polarised): 49 s to 2.7 min each on 16 vCPUs, summing to 20 min.", "Our DFT code, HSE06 single point (14 atoms, 4×4×4 k-mesh, spin-polarised): 47 s on 16 vCPUs (Intel Xeon).", "Our DFT code, HSE06 DFPT permittivity and Born charges with their ground state (14 atoms, 4×4×4 k-mesh, spin-polarised): 4.9 min on 32 vCPUs (AMD EPYC).", "Our DFT code, PBEsol+U single point, 4 runs (14 atoms, spin-polarised): from 8 s (32 k-points, light settings) to 12 s (4×4×4 k-mesh) on 4 vCPUs (Intel Xeon), summing to 40 s.", "Our DFT code, PBEsol+U single point (14 atoms, 245 k-points, spin-polarised): 17 s on 16 vCPUs (AMD EPYC).", "Our DFT code, PBEsol+U search for the lowest filling of the orbitals, 2 runs (14 atoms, 16 k-points, spin-polarised, light settings): 8 to 10 s each on 4 vCPUs (Intel Xeon).", "Our DFT code, PBEsol+U relaxation (14 atoms, 4×4×4 k-mesh, spin-polarised, 7 steps): 6 s on 16 vCPUs (AMD EPYC).", "Our DFT code, PBEsol+U single point with band energies, 3 runs (14 atoms, 245 k-points, spin-polarised): from 7 s (bands at 66 k-points) to 9 s (bands at 138 k-points) on 16 vCPUs (AMD EPYC), summing to 24 s.", "Our DFT code, PBEsol+U DFPT Γ-point phonons, permittivity and Born charges with their ground state (14 atoms, 144 k-points, 288-point k-mesh for the field's response in a reduced basis, spin-polarised): 7.1 min on 16 vCPUs (AMD EPYC).", "Together these used 12 vCPU-hours."]}}